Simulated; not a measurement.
{"step": "Cu(CF2C(O)CHC(CF3)O)(cod)* → Cu(cod)* + CF2C(O)CHC(CF3)O*", "abbreviations": {"cod": "1,5-cyclooctadiene, C8H12"}, "face": "η₂-CuAl(001)", "about": "Part of a network of reactions for the thermal atomic layer deposition of CuAl on itself. The slab was cut from the crystal at rev-vdW-DF2's lattice (a = 12.064, b = 4.085, c = 6.914 Å), and is 11.3 Å thick, with its lowest 70% of atoms held and Al and Cu outermost. That cell is monoclinic, with β = 124.9°. In rev-vdW-DF2 it had the lowest surface energy of 43 endings of 6 low-index faces that aren't polar, each in its smallest cell, at chemical potentials midway between those of the film's equilibria with its two neighbouring solids. In rev-vdW-DF2's tests of this slab with Cl, CO and an adatom, a finer k-mesh than the energies' moved an energy of adsorption by up to 0.02 eV (1.6%), a wider cell (where the site was the same) by 0.01 eV (1.1%), and more held layers by 0.05 eV (3.6%), where the percentages are of those energies' mean size. The film is taken to be this form of the crystal, though it may grow in another, or be amorphous.", "method": "Plane-wave PAW DFT in our DFT code. rev-vdW-DF2 made the structures and vibrations, from starts that learned potentials proposed, and r²SCAN+rVV10, optB88-vdW and RPBE are single points on those structures. optB88-vdW is close kin to rev-vdW-DF2, so their agreement shows little, and RPBE has no dispersion, so it binds large fragments too weakly. A star marks what is adsorbed. Each fragment is alone in its cell on a clean face, where a film that grows is crowded and rough. Energies are electronic, with no zero-point energy unless they say so. The slab is Al72Cu66, with its lowest 96 atoms held, in a cell of 1.48 nm² by 30 Å, with a dipole correction. Its k-mesh is 2×2 shifted for structures and 3×3 shifted for energies, which are extrapolated from a Gaussian smearing of 0.2 eV. Each energy had a search for lower electronic states. rev-vdW-DF2's also tested for a magnet, and the other methods have spin only where it found one. Wavenumbers are with the slab held still, so by the reduced mass the stretch of a bond to one of its atoms is too low, by up to about half where that atom is much the lighter. Reactants and products are each at their lowest found, and apart, from runs that aren't among those timed here. Atoms count as bonded within 1.22 times the sum of their covalent radii plus 0.1 Å, and hollows of different stacking aren't told apart.", "search": "The learned potential PET-MAD began 32 scans, and refined the lowest, which it also tried at 24 other places. Another learned potential climbed from 32 copies of the lowest tops. DFT tried 4 of the lowest paths, and a lower one may exist. Moves between sites and conformers are taken to be faster than the step. One calculator jumped between all these structures, which is the likely cause of any warning on its trajectory's energy.", "known_errors": ["Against 15 barriers of small molecules on Ru, Rh, Ir and NiAl, derived from measurements (three are those of functionals that match molecular beams, one of them RPBE), the mean absolute error was 0.41 eV (46% of the mean size) in rev-vdW-DF2, 0.50 (55%) in r²SCAN+rVV10, 0.35 (39%) in optB88-vdW and 0.16 (18%) in RPBE. On average rev-vdW-DF2 put the 7 from the gas 0.56 eV (77%) too low, the 5 splittings on the surface 0.29 eV (31%) too low and the 3 recombinations 0.28 eV (22%) too high. In rev-vdW-DF2, 29 differences between them of over 0.2 eV (0.87 on average) were 58% off, and 86% had the right sign. So rev-vdW-DF2 missed our pass mark (0.2 eV and 25%, with differences under 50% off and 85% right in sign). RPBE met it. Trends between faces are barely tested. No measured case had a halogen, a precursor or a large ligand, or was on Mo or a silicide.", "In all 26 whole reactions that were checked against tabulated enthalpies (of metal halides, carbonyls and RuO₄), all four methods put the way from the gaseous precursor to the film too far uphill, by a mean 1.6 to 1.9 eV a molecule (47% to 57% of the mean size). Their spread doesn't show this error, and how it's shared among the steps is unknown.", "A random 162 steps were searched again on PET-MAD alone, about three times as hard and from another seed. In rev-vdW-DF2 its top was over 0.1 eV lower (about 14% of a typical barrier) in 24, and that much higher in 11. Only 10 of the lower ones were converged saddles that lead to the products, and those were at most 0.5 eV lower.", "As a test of the program alone, VASP made r²SCAN+rVV10 single points on the same structures for 1099 steps of smaller fragments without spin. Its barriers differed from our DFT code's by a mean 0.004 eV (0.6% of their mean size), and by at most 0.03."], "outcome": "The top is a saddle that was converged on DFT's forces, with a negative curvature along its mode. DFT relaxations from its two sides gave the structures before and after it. Those could stop at 0.05 eV/Å, so either may be a shelf and no true minimum.", "top_above_the_reactants_eV": {"r²SCAN+rVV10": 0.35, "optB88-vdW": 0.38, "RPBE": -0.12}, "reaction_energy_eV": {"rev-vdW-DF2": -0.77, "r²SCAN+rVV10": -0.86, "optB88-vdW": -0.56, "RPBE": -0.91, "range": "0.35 eV, 45% of their mean size (0.30 eV without RPBE)", "signs": "agree"}, "rates": {"about": "By transition-state theory, at kT/h over the highest in free energy of the top and the two sides, with no tunnelling, diffusion or count of equivalent paths. Where two fragments meet, a constant is per site, and is to be multiplied by both coverages. The adsorbate's atoms vibrate harmonically on a rigid slab, with imaginary modes and those under 50 cm⁻¹ raised to that, which understates the entropy of what is loosely bound.", "°C": [200, 300, 400], "forward": {"rev-vdW-DF2_zero_point_change_to_the_top_eV": 0.02, "rev-vdW-DF2_prefactor_over_the_top_at_300_°C_per_s": "1.3e+14", "log10_rate_constant_per_s": {"rev-vdW-DF2": [10.4, 11.1, 11.6], "r²SCAN+rVV10": [10.2, 10.9, 11.5], "optB88-vdW": [9.9, 10.7, 11.2], "RPBE": [13.0, 13.1, 13.1], "range": [3.1, 2.4, 1.9], "range_without_RPBE": [0.5, 0.4, 0.4]}}, "backward": {"rev-vdW-DF2_zero_point_change_to_the_top_eV": 0.05, "rev-vdW-DF2_prefactor_over_the_top_at_300_°C_per_s": "1.6e+14", "log10_rate_constant_per_s": {"rev-vdW-DF2": [1.8, 4.0, 5.6], "r²SCAN+rVV10": [0.8, 3.2, 4.8], "optB88-vdW": [3.6, 5.5, 6.8], "RPBE": [3.0, 4.8, 6.1], "range": [2.8, 2.3, 2.0], "range_without_RPBE": [2.8, 2.3, 2.0]}}}, "in_rev-vdW-DF2": {"apart": {"Cu(CF2C(O)CHC(CF3)O)(cod)*": "Cu to 1 Cu; O to 1 Al (×2); C to 1 Al (×2)", "Cu(cod)*": "Cu to 3 Al and 2 Cu; C to 1 Al (×2)", "CF2C(O)CHC(CF3)O*": "O to 1 Al (×2); C to 1 Al"}, "along_the_path": {"before": {"eV_against_the_top_on_the_structures_mesh": -0.23, "parting_Cu1–O27_Å": 2.23, "bonded": "Cu to 2 Al and 2 Cu; O to 1 Al (×2)"}, "top": {"eV_against_the_top_on_the_structures_mesh": 0.0, "parting_Cu1–O27_Å": 2.77, "bonded": "Cu to 1 Al and 1 Cu; O to 1 Al (×2)"}, "after": {"eV_against_the_top_on_the_structures_mesh": -0.53, "parting_Cu1–O27_Å": 4.55, "bonded": "Cu to 2 Al and 2 Cu; O to 1 Al (×2)"}}, "at_the_top": {"bonds_to_the_slab_Å": {"Cu1–Cu(s)": [2.37], "Cu1–Al(s)": [2.5], "O22–Al(s)": [1.79], "O27–Al(s)": [1.79]}, "own_bonds_Å": {"Cu1–C2": 2.13, "Cu1–C4": 2.15, "C2–C4": 1.38, "C4–C6": 1.51, "C6–C9": 1.54, "C9–C12": 1.5, "C12–C14": 1.35, "C14–C16": 1.5, "C2–C19": 1.5, "C16–C19": 1.54, "O22–C23": 1.35, "C23–C24": 1.45, "C24–C26": 1.36, "C26–O27": 1.33, "C26–C28": 1.52, "C28–F29": 1.35, "C28–F30": 1.36, "C28–F31": 1.38, "C23–C32": 1.36, "C32–F33": 1.34, "C32–F34": 1.33}, "bader_charge_e": -1.62, "bader_charges_e": {"Cu1": 0.13, "C2": -0.1, "C4": -0.1, "C6": 0.06, "C9": 0.04, "C12": -0.07, "C14": -0.05, "C16": 0.06, "C19": 0.04, "O22": -1.34, "C23": 0.67, "C24": -0.02, "C26": 0.62, "O27": -1.36, "C28": 1.68, "F29": -0.63, "F30": -0.63, "F31": -0.65, "C32": 1.07, "F33": -0.64, "F34": -0.65}, "work_function_eV": {"clean": 4.1, "with_it": 3.79}, "d_band_centre_of_the_bonded_atoms_when_clean_eV": -3.42, "largest_move_of_a_slab_atom_Å": 0.4, "wavenumbers_cm-1": "49i 19 23 30 39 46 47 55 65 74 78 84 98 105 119 143 160 170 199 207 235 239 268 270 307 311 315 328 330 380 394 430 460 463 491 500 530 561 598 617 642 656 659 682 711 726 788 794 817 827 833 872 886 902 949 964 973 987 996 1000 1046 1059 1076 1084 1106 1145 1173 1181 1216 1220 1220 1233 1253 1295 1298 1305 1336 1347 1371 1375 1381 1405 1419 1435 1469 1546 1605 1633 1635 2897 2908 2921 2959 2963 2966 2973 2995 3005 3017 3021 3070 3120", "structure_Å": "Cu1 0.00 0.00 1.99; C2 -0.04 -1.39 3.60; H3 -0.79 -2.07 3.15; C4 -0.54 -0.19 4.06; H5 -1.61 -0.03 3.91; C6 0.16 0.82 4.95; H7 0.72 0.31 5.74; H8 -0.62 1.41 5.46; C9 1.07 1.82 4.20; H10 0.43 2.51 3.63; H11 1.59 2.45 4.95; C12 2.09 1.24 3.26; H13 2.41 1.94 2.47; C14 2.69 0.04 3.27; H15 3.43 -0.14 2.48; C16 2.47 -1.10 4.23; H17 3.38 -1.72 4.25; H18 2.34 -0.72 5.25; C19 1.30 -2.03 3.84; H20 1.18 -2.79 4.64; H21 1.57 -2.60 2.93; O22 -3.09 -0.50 1.93; C23 -3.93 0.08 2.83; C24 -3.76 1.46 3.25; H25 -4.47 1.81 4.00; C26 -2.79 2.33 2.88; O27 -1.79 2.12 2.03; C28 -2.77 3.71 3.51; F29 -3.55 3.81 4.61; F30 -1.51 4.07 3.87; F31 -3.21 4.68 2.64; C32 -4.91 -0.66 3.40; F33 -5.78 -0.21 4.31; F34 -5.12 -1.95 3.15; Cu(s) 0.70 0.86 -0.11; Al(s) -0.01 -1.55 0.03; Al(s) -3.51 -0.62 0.19; Al(s) -1.38 2.28 0.29"}}, "notes": ["Whatever has over nine atoms other than H is in a wider cell than the rest. Each energy is taken against its own cell's clean slab.", "In RPBE the top lies below the reactants or the products, so the barrier is only the rise to the higher of those."], "run_times": ["a search for a fragment's poses with the learned potential PET-MAD (172 atoms): 2,373 s on 16 vCPUs (AMD EPYC).", "a search for a step's saddles with the learned potential PET-MAD (172 atoms): 3,550 s on 16 vCPUs (Intel Xeon).", "rev-vdW-DF2 search for a saddle and its ends in our DFT code, with the learned potential PET-MAD choosing the steps, 2 runs (172 atoms): 1,736 to 4,908 s each on 16 vCPUs (AMD EPYC, Intel Xeon).", "rev-vdW-DF2 relaxation of a slab in our DFT code (138 atoms): 83 s on 16 vCPUs (AMD EPYC).", "rev-vdW-DF2 single point on a slab in our DFT code, with a search for lower electronic states, 3 runs (138 to 172 atoms): 58 to 2,802 s each on 16 vCPUs (AMD EPYC, Intel Xeon).", "r²SCAN+rVV10 single point on a slab in our DFT code, with a search for lower electronic states, 2 runs (138 to 172 atoms): 311 to 359 s each on 16 vCPUs (AMD EPYC).", "optB88-vdW single point on a slab in our DFT code, with a search for lower electronic states, 2 runs (138 to 172 atoms): 124 to 238 s each on 16 vCPUs (AMD EPYC, Intel Xeon).", "RPBE single point on a slab in our DFT code, with a search for lower electronic states, 2 runs (138 to 172 atoms): 79 to 166 s each on 16 vCPUs (AMD EPYC, Intel Xeon).", "searches for saddles and their ends with a learned potential, and not DFT (172 atoms): 20 s on one shared H100.", "rev-vdW-DF2 force constants of an adsorbate by finite differences in our DFT code, 6 runs (172 atoms): 1,069 to 2,031 s each on 16 vCPUs (AMD EPYC)."]}